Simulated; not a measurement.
{"formula": "NbVO4", "space_group": "C222_1", "property": "dielectric response", "method": {"name": "PBEsol+U (U = 2.4 eV on V) perturbation theory, at 0 K", "program": "dft", "known_error": "In our tests of PBEsol on magnetic insulators, nearly all with a U, the electronic permittivity was typically 17% above the measured one (17 crystals, whose mean errors ran from 5 to 40%), and the static one typically 15% off, mostly too high, and at worst by about 43% (19, many measured at room temperature)."}, "notes": ["The remaining notes are on the crystal's structure and ground state.", "In our tests on oxides, the gap in r²SCAN with a U missed measured ones by 0.5 eV on average, and was about as often too wide as too narrow.", "r²SCAN+U can choose the wrong magnetic order, or give one to a crystal that really has none."], "caution": "The crystal's structure or ground state is in some doubt; see the notes after the results.", "values": {"static_permittivity": null, "electronic_permittivity": null, "ionic_permittivity": null, "refractive_index": null, "principal_refractive_indices": null, "birefringence": null, "reflectance_below_the_gap": null, "electronic_polarisability_Å3_per_formula_unit": null, "static_permittivity_tensor": null, "electronic_permittivity_tensor": null, "born_charges_e": null, "infrared_active_frequencies_cm-1": null, "permittivity_that_each_adds": null, "other_optical_frequencies_cm-1": null, "highest_polar_longitudinal_frequency_cm-1": null}, "structure": {"cell": {"a": 5.502, "b": 5.526, "c": 9.658}, "sites": [["Nb", "4b", 0, 0.2287, 0.25], ["V", "4a", 0.7386, 0, 0], ["O", "8c", 0.0021, 0.2448, 0.0441], ["O", "8c", 0.2456, 0.5036, 0.7847]], "relaxed_in": "r²SCAN+U (U = 1 eV on V)", "starting_structure": "a calculated one from the Materials Project"}, "ground_state": {"method": "r²SCAN+U", "program": "dft", "energy_above_hull_meV_per_atom": 62, "magnetic_order": "ferromagnetic"}, "notes_on_the_results": {"notes": ["No permittivity is given. In r²SCAN+U the gap is under 0.3 eV, so the crystal was relaxed again in PBEsol+U, with a U of 2.4 eV on V. These results are for that crystal, and the structure that is given is the one from which it began. The new cell is 0.7% smaller, and its gap on the k-mesh is 0.02 eV. In PBEsol+U the crystal has no gap, so it screens a steady field completely.", "The remaining notes are on the crystal's structure and ground state.", "The crystal lies 62 meV per atom above another structure of this formula, one from OQMD in space group C2/m."]}, "run_times": {"this_property": ["PBEsol+U single point, 4 runs (12 atoms, spin-polarised): from 8 s (32 k-points, light settings) to 15 s (64 k-points) on 4 vCPUs (Intel Xeon), summing to 46 s.", "PBEsol+U single point (12 atoms, 588 k-points, spin-polarised): 28 s on 16 vCPUs (Intel Xeon).", "PBEsol+U search for the lowest filling of the orbitals, 2 runs (12 atoms, 16 k-points, spin-polarised, light settings): 9 to 60 s each on 4 vCPUs (Intel Xeon).", "PBEsol+U relaxation (12 atoms, 256 k-points, spin-polarised, 7 steps): 27 s on 16 vCPUs (Intel Xeon).", "PBEsol+U single point with band energies, 5 runs (12 atoms, 588 k-points, spin-polarised): from 19 s (bands at 15 k-points) to 70 s (bands at 825 k-points) on 16 vCPUs (Intel Xeon), summing to 3.2 min.", "Together these used 73 vCPU-minutes."]}}